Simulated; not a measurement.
{"formula": "MgHgSe2", "space_group": "P3m1", "property": "point defect", "of": {"defect": "N on Se's site", "site": ["Se", "1b", "1/3", "2/3", 0.106]}, "method": {"name": "r²SCAN+rVV10 supercell at one k-point, searched from several starting structures in PBEsol, corrected for its size, and set against HSE06's band edges", "program": "VASP 6.6.1, with our DFT code for the band edges and the permittivity, and pydefect 0.10.1 for the correction", "known_error": "Twenty-four acceptors' levels were 0.26 eV from measured ones on average, and mostly too deep; formation energies were 0.5 eV off for Schottky and Frenkel pairs, nearly all in halides, and a like calculation of neutral oxygen vacancies was 0.8 eV off."}, "notes": ["Charges from +3 to −1 were calculated, in a supercell of 48 atoms whose images lie 11.0 Å apart. There, at one mean-value k-point, away from Γ, VASP relaxed 19 defect structures with PBEsol, and then, with r²SCAN+rVV10, the best at each charge that the defect held. A relaxation stops, often at its first step in the second functional, once it is predicted to gain under 4 meV more in the first or 8 meV in the second, and that gain is counted. One that runs out of steps may have up to 50 meV left. The size correction (after Kumagai and Oba) uses a static permittivity of 10.8 to 13.1 by axis. Of two sites it is on the one that is lowest at a charge of −1, by 0.46 eV in PBEsol. Its other charges were started only there, and on another site its levels may differ.", "N₂ is taken as no richer than at 1000 K and 1 bar, and all else is at 0 K.", "Only the nearest neighbours are listed, so longer bonds may be left out.", "The remaining notes are on the crystal's structure and ground state.", "Without spin–orbit coupling, a narrow gap in r²SCAN+rVV10 of a compound of Sb, Te, Hg or Tl can be too wide as well as too narrow."], "caution": "Some of these results are doubtful; see the notes after them.", "structure": {"cell": {"a": 4.279, "c": 6.94}, "sites": [["Mg", "1a", 0, 0, 0], ["Hg", "1b", "1/3", "2/3", 0.4892], ["Se", "1a", 0, 0, 0.6283], ["Se", "1b", "1/3", "2/3", 0.106]], "relaxed_in": "r²SCAN+rVV10", "starting_structure": "a calculated one from the Open Quantum Materials Database"}, "values": {"host_band_gap_eV": 1.15, "stable_charges": [3, -1], "transition_levels": [{"charges": "+3/-1", "above_valence_band_eV": 0.19, "below_conduction_band_eV": 0.95}], "formation_energy_with_fermi_level_at_valence_band_top_eV": {"+3": 3.05, "+2": 3.45, "+1": 3.8, "-1": 3.83}, "formation_energy_with_fermi_level_in_mid_gap_eV": 3.25, "growth_for_these_energies": {"favours_the_defect": "most", "chemical_potentials_from_elements_at_0_K_eV": {"N": -1.03, "Se": -0.51}, "in_equilibrium_with": ["the phases into which the crystal would decompose, in its place", "elemental Hg", "N₂ gas at 1000 K and 1 bar", "solid HgSe from the Materials Project"]}}, "ground_state": {"method": "r²SCAN+rVV10", "program": "our DFT code", "energy_above_hull_meV_per_atom": 38, "magnetic_order": "none"}, "notes_on_the_results": {"notes": ["Aligned by the mean electrostatic potential, HSE06's valence-band top lies 0.27 eV below r²SCAN+rVV10's, and its conduction-band bottom 0.22 eV above r²SCAN+rVV10's, whose gap is 0.66 eV with the supercell's settings. These values leave out spin–orbit coupling, which narrows the ground state's gap by 0.09 eV. Unless it is said below, a deep level stays put while those edges move, so its depth changes by that edge's shift.", "The level (+3/−1) takes more than one electron at once (negative U), and there the charge +2 lies 0.21 eV higher, +1 lies 0.36 eV higher and 0 lies 0.13 eV higher by a hydrogen-like estimate.", "At a charge of −1, it has 3 Mg at 2.04 Å and 1 Hg at 2.17 Å, where Se had 3 Mg at 2.58 Å and 1 Hg at 2.66 Å. At a charge of +3, it has 1 Se at 1.88 Å and 3 Mg at 2.13 Å, where Se had 3 Mg at 2.58 Å and 1 Hg at 2.66 Å (of which 1 Hg is now 4.21 Å away), and lies 0.7 Å off the site, and one Se atom has moved 2.1 Å towards the defect's site, and two Se have formed a bond of 2.46 Å.", "At a charge of +1 it or the atoms near it can rearrange, but the best such structure that was found misses being stable by 0.36 eV where it comes nearest: it has 1 Se at 1.99 Å and 3 Mg at 2.07 Å, where Se had 3 Mg at 2.58 Å and 1 Hg at 2.66 Å (of which 1 Hg is now 4.01 Å away), and lies 0.6 Å off the site, and one Se atom has moved 1.7 Å towards the defect's site.", "These energies put the crystal 38 meV per atom above its competing phases of other formulas, so it is taken as level with them, which narrows the chemical potentials' range or fixes them.", "At a charge of −1 at least one starting structure didn't settle, or rearranged the whole cell, and is left out. That near the valence-band top, and at so high a charge, (+3/−1) may not lie in the gap at all, given the error of the correction for the cell's size.", "Another form of this crystal is 3 meV per atom lower, so this one may be unstable to a distortion that this supercell can't hold."]}, "run_times": {"this_property": ["Our DFT code, r²SCAN single point, 2 runs (4 atoms): 5 s (108 k-points) and 10 s (450 k-points) on 4 vCPUs (AMD EPYC).", "Our DFT code, r²SCAN single point with band energies, 2 runs (4 atoms, 243 k-points): 5 s (bands at 4 k-points) and 13 s (bands at 173 k-points) on 4 vCPUs (AMD EPYC).", "Our DFT code, HSE06 single point (4 atoms, 196 k-points): 22 s on 16 vCPUs (AMD EPYC).", "Our DFT code, r²SCAN single point with band energies (4 atoms, 240 k-points, bands at 4 k-points): 7 s on 4 vCPUs (AMD EPYC).", "Our DFT code, r²SCAN DFPT Γ-point phonons, permittivity and Born charges with their ground state (4 atoms, 450 k-points, further k-points of its own for the field's response): 26 s on 16 vCPUs (AMD EPYC).", "pydefect, finite-size charge corrections, 20 runs: 2 to 3 s each on 4 vCPUs (AMD EPYC), summing to 42 s.", "Its runs, timed or not, include those on the perfect crystal, and any on an element, but not those behind its hull of competing phases."]}}